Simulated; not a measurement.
{"formula": "BiSbSe3", "space_group": "Pnma", "property": "band gap under pressure", "method": {"name": "r²SCAN+rVV10, from cells of slightly less and more volume with the shape and atoms relaxed, at 0 K", "program": "dft", "known_error": "In our tests of r²SCAN on nine mostly stiff crystals without moments, the gap's dE/d ln V was on average 1.0 eV from the measured one and its dE/dP 7 meV per GPa, though a soft crystal's error per GPa can be many times that."}, "notes": ["Its molecules, chains or layers are only weakly bound to one another, so the modulus, and any slope per GPa, is rough.", "The remaining notes are on the crystal's structure and ground state.", "The ground state's band edges weren't searched for again with spin–orbit coupling, so its gap with that may be too wide. The ground state's two gaps alone don't show whether spin–orbit coupling has inverted the bands.", "Without spin–orbit coupling, the gap in r²SCAN+rVV10 of a compound of Pb, Bi or Po can be far wider than the real one, as it is in PbTe and Bi₂Te₃.", "With spin–orbit coupling a gap in r²SCAN+rVV10 is usually too narrow, unless the bands are inverted, so it needn't be nearer the real one than the gap without."], "caution": "Some of these results are doubtful; see the notes after them.", "values": {"gap_slope_with_pressure_meV_per_GPa": -120, "gap_slope_with_log_volume_eV": 3.23, "least_direct_gap_slope_with_log_volume_eV": 3.16, "hydrostatic_bulk_modulus_GPa": 26.9}, "structure": {"cell": {"a": 11.902, "b": 4.065, "c": 11.578}, "sites": [["Bi", "4c", 0.0098, 0.25, 0.1671], ["Sb", "4c", 0.3517, 0.25, 0.9546], ["Se", "4c", 0.0543, 0.25, 0.6293], ["Se", "4c", 0.2105, 0.25, 0.3049], ["Se", "4c", 0.3728, 0.25, 0.5556]], "relaxed_in": "r²SCAN+rVV10", "starting_structure": "a calculated one from the Materials Project"}, "ground_state": {"method": "r²SCAN+rVV10", "program": "dft", "energy_above_hull_meV_per_atom": 5, "band_gap_eV": 1.07, "band_gap_with_spin_orbit_eV": 0.78, "magnetic_order": "none"}, "notes_on_the_results": {"notes": ["With 2% less and more volume (steps of 0.02 in ln V), and the shape and atoms relaxed, the pressure changes by +0.60 and −0.48 GPa, which is a bulk modulus of 26.9 GPa. Each 1% of volume changes a by 0.68%, b by 0.13% and c by 0.19%.", "The r²SCAN+rVV10 gap changes by −65 meV when squeezed and by +65 meV when stretched, so dE/d ln V is 3.23 eV and dE/dP is −119.9 meV per GPa.", "The least direct gap changes by −64 meV when squeezed and by +62 meV when stretched, so its dE/d ln V is 3.16 eV and its dE/dP is −117.2 meV per GPa.", "Spin–orbit coupling may invert the bands, and these values, which leave it out, could then be far off."]}, "run_times": {"this_property": ["r²SCAN+rVV10 relaxation in a fixed cell, 8 runs (20 atoms, 84 k-points): from 27 s (4 steps) to 81 s (7 steps) on 16 vCPUs, summing to 6.2 min.", "r²SCAN+rVV10 single point with band energies, 3 runs (20 atoms, 20 k-points, bands at 15 k-points): 11 to 14 s each on 16 vCPUs, summing to 36 s.", "Together these used 1.8 vCPU-hours."]}}